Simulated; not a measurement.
{"fragment": "Ru(EtCp)2", "formula": "RuC14H18", "covered_by": "CO*, 10 in the cell, or 5.9 a nm²", "abbreviations": {"EtCp": "ethylcyclopentadienyl, C7H9"}, "face": "Ru(10-15)", "about": "Part of a network of reactions for the thermal atomic layer deposition of Ru on itself. The slab was cut from the crystal at rev-vdW-DF2's lattice (a = 2.711, c = 4.276 Å), and is 7.2 Å thick, with its lowest 50% of atoms held. It has narrow (0001) terraces, between steps of both close-packed sorts. In rev-vdW-DF2's tests of this slab with Cl, CO and an adatom, a finer k-mesh than the energies' moved an energy of adsorption by up to 0.01 eV (0.6%), a wider cell (where the site was the same) by 0.01 eV (0.6%), and more held layers by 0.13 eV (7.0%), where the percentages are of those energies' mean size.", "method": "Plane-wave PAW DFT in our DFT code. rev-vdW-DF2 made the structures and vibrations, from starts that learned potentials proposed, and r²SCAN+rVV10, optB88-vdW and RPBE are single points on those structures. optB88-vdW is close kin to rev-vdW-DF2, so their agreement shows little. RPBE has no dispersion, so it binds large fragments too weakly, to the slab and to each other. A star marks what is adsorbed. Energies are electronic, with no zero-point energy unless they say so. PET-MAD ran with D3 dispersion. The slab is Ru100, with its lowest 50 atoms held, in a cell of 1.69 nm² by 27.5 Å, with a dipole correction. Its k-mesh is 2×2 shifted for structures and 2×2 shifted for energies, which are extrapolated from a Gaussian smearing of 0.2 eV. Each energy had a search for lower electronic states. rev-vdW-DF2's also tested for a magnet, and the other methods have spin only where it found one. In a bond or a structure the slab's atoms are marked (s) and the layer's (l), and z is from the slab's highest atom under the layer alone. Atoms count as bonded within 1.22 times the sum of their covalent radii plus 0.1 Å, and hollows of different stacking aren't told apart. Wavenumbers are with the slab held still, so by the reduced mass the stretch of a bond to one of its atoms is too low, by up to about half where that atom is much the lighter. The layer is held still too, so the stretch of a heavy atom's bond to one of its light atoms can be several times too low. The layer's copies are spectators, and whatever the equation names is added to them. Every structure has that same count, which stay whole on the slab but are arranged anew, and its energy is taken against the layer alone, as its own search arranged it, which needn't be the lowest way. What is added can squeeze the spectators into the rest of a small cell, which can cost more than on a wide face at this coverage. Only a metal atom that is added, bare or in a complex, may bond to spectators, and not if one of its ligands is their like. Any other bond to one counts as another species, and so as another step. Whether such a layer would form, or last at a process's temperature, isn't tested here.", "the_layer_alone_in_rev-vdW-DF2": {"copies_by_their_bonds": {"C to 2 Ru": 10}}, "known_errors": ["Against 9 binding energies of H, O and small molecules on Ru, Rh and Ir, derived from measurements, the mean absolute error was 0.33 eV (29% of the mean size) in rev-vdW-DF2, 0.49 (43%) in r²SCAN+rVV10, 0.33 (29%) in optB88-vdW and 0.29 (25%) in RPBE. In rev-vdW-DF2, all of them were too strong. RPBE's error is mostly that of NH₃ and two alkanes, which it binds too weakly or not at all. In rev-vdW-DF2, 7 differences between them of over 0.2 eV (0.61 on average) were 25% off, and 100% had the right sign. So rev-vdW-DF2 missed our pass mark (0.2 eV and 25%, with differences under 50% off and 85% right in sign). Trends between faces are barely tested. No measured case had a halogen, a precursor or a large ligand, or was on Mo or a compound.", "In all 26 whole reactions that were checked against tabulated enthalpies (of metal halides, carbonyls and RuO₄), all four methods put the way from the gaseous precursor to the film too far uphill, by a mean 1.6 to 1.9 eV a molecule (47% to 57% of the mean size). Their spread doesn't show this error, and how it's shared among the steps is unknown.", "That check is of clean faces. Among spectators only two values were checked, water's binding among O on Ru and CO's barrier to burning among O on Rh (with 0.44 of a layer, against the measured 0.5), and the mean absolute error was 0.18 eV (20% of the mean size) in rev-vdW-DF2, 0.33 (37%) in r²SCAN+rVV10, 0.18 (21%) in optB88-vdW and 0.27 (30%) in RPBE. These are too few for a pass.", "A lower arrangement may exist. A fragment that is no step's reactant has seldom had such a start.", "Of 161 random states and tops on covered faces, a search twice as long from another seed found one lower by over 0.1 eV for 29 (18%), by 1.12 eV at most, and only a higher one for 25. It found one for 1 of the 2 that had none.", "In 14 random cases with no spin in the narrower cells, VASP's r²SCAN+rVV10 gave the saddles' heights over their two ends within 0.008 eV of this program's on average (1.0% of their mean size), and 0.04 eV at worst."], "search": "The learned potential PET-MAD relaxed 56 starts, and then 80 changes to the lowest. The starts brought the free molecule down onto the layer or into a hole in it, or took its poses from the clean face, so a lower form may lie behind a barrier. One more had DFT's state on the clean face, held while the spectators settled. Another learned potential relaxed the lowest again. DFT relaxed 8 of the proposed structures. The given state is from one that was taken from the path of a step.", "reaction": "Ru(EtCp)2(g) → Ru(EtCp)2*", "its_energy_eV": {"covered": {"rev-vdW-DF2": -2.99, "r²SCAN+rVV10": -3.52, "optB88-vdW": -3.06, "RPBE": 0.89, "range": "4.41 eV, 169% of their mean size (0.53 eV without RPBE)", "signs": "differ, but only by RPBE's"}, "clean": {"rev-vdW-DF2": -3.07, "r²SCAN+rVV10": -3.64, "optB88-vdW": -2.86, "RPBE": 0.29}}, "rise_from_the_clean_face_eV": {"rev-vdW-DF2": 0.09, "r²SCAN+rVV10": 0.12, "optB88-vdW": -0.2, "RPBE": 0.6, "range": "0.80 eV, 317% of their mean size (0.32 eV without RPBE)", "signs": "differ"}, "in_rev-vdW-DF2": {"bonded": "Ru to 3 Ru; C to 1 Ru (×5)", "bonded_on_the_clean_face": "Ru to 5 Ru; C to 1 Ru (×3); C to 2 Ru (×2); H to 1 Ru", "bonds_to_the_slab_Å": {"Ru1–Ru(s)": [2.54, 2.67, 2.73], "C25–Ru(s)": [2.48], "C26–Ru(s)": [2.09], "C28–Ru(s)": [2.22], "C30–Ru(s)": [2.34], "C32–Ru(s)": [2.16]}, "own_bonds_Å": {"C2–C6": 1.53, "Ru1–C9": 2.31, "C6–C9": 1.5, "Ru1–C10": 2.27, "C9–C10": 1.43, "Ru1–C12": 2.25, "C10–C12": 1.43, "Ru1–C14": 2.25, "C12–C14": 1.43, "Ru1–C16": 2.27, "C9–C16": 1.44, "C14–C16": 1.42, "C18–C22": 1.53, "C22–C25": 1.51, "Ru1–C26": 2.29, "C25–C26": 1.48, "Ru1–H27": 1.82, "C26–H27": 1.16, "C26–C28": 1.49, "C28–C30": 1.46, "C25–C32": 1.44, "C30–C32": 1.44}, "bader_charge_e": 0.18, "bader_charges_e": {"Ru1": 0.38, "C2": 0.03, "C6": 0.06, "C9": -0.08, "C10": -0.08, "C12": -0.1, "C14": -0.07, "C16": -0.1, "C18": 0.02, "C22": 0.05, "C25": -0.1, "C26": -0.25, "C28": -0.12, "C30": -0.12, "C32": -0.11}, "work_function_eV": {"the_layer_alone": 6.59, "with_it": 5.1}, "wavenumbers_cm-1": "53 69 69 78 88 94 100 110 121 125 147 163 204 222 228 237 243 286 305 312 327 358 394 422 426 550 552 565 572 617 632 721 744 757 757 770 804 808 812 816 851 857 879 883 908 948 970 974 978 1002 1022 1029 1034 1040 1048 1057 1068 1155 1180 1188 1216 1227 1238 1251 1288 1299 1306 1336 1347 1350 1356 1363 1373 1385 1407 1414 1420 1433 1444 1453 1456 2354 2830 2870 2926 2937 2951 2981 2992 3009 3029 3038 3057 3077 3081 3106 3142 3175 3184", "to_the_nearest_spectators_Å": ["H7–O(l) 2.40", "H11–C(l) 2.60", "H29–C(l) 2.72"], "structure_Å": "Ru1 0.00 0.00 1.52; C2 1.16 -1.41 5.20; H3 1.91 -1.92 5.82; H4 0.72 -2.17 4.53; H5 0.36 -1.05 5.86; C6 1.82 -0.27 4.42; H7 2.65 -0.64 3.81; H8 2.28 0.44 5.13; C9 0.90 0.55 3.57; C10 1.31 1.50 2.59; H11 2.34 1.72 2.33; C12 0.16 2.17 2.09; H13 0.17 3.03 1.42; C14 -0.99 1.61 2.74; H15 -2.02 1.95 2.63; C16 -0.54 0.60 3.63; H17 -1.18 0.00 4.28; C18 -2.19 -4.66 2.34; H19 -2.44 -4.72 1.26; H20 -1.70 -5.61 2.60; H21 -3.12 -4.58 2.90; C22 -1.30 -3.45 2.60; H23 -1.10 -3.40 3.69; H24 -1.85 -2.52 2.36; C25 0.04 -3.41 1.91; C26 0.76 -2.16 1.59; H27 0.61 -1.42 2.48; C28 2.17 -2.51 1.26; H29 2.99 -1.84 1.55; C30 2.28 -3.94 1.50; H31 3.24 -4.45 1.67; C32 1.02 -4.47 1.95; H33 0.87 -5.42 2.46; Ru(s) 0.92 0.09 -0.98; Ru(s) -1.83 0.22 -0.23; Ru(s) -0.39 -2.12 -0.15; Ru(s) 2.10 -2.36 -0.95; Ru(s) 0.84 -4.66 -0.20; O(l) 4.41 0.51 2.65; C(l) 4.11 3.37 1.36; C(l) 5.70 -1.99 1.44"}, "doubts": ["Some of these results are doubtful; see the notes after them."], "notes_on_the_results": {"doubts": ["Ru(EtCp)2* has a ring that lies on the surface, and holds its Ru by only one carbon, so it's well on the way to splitting.", "Ru(EtCp)2* on the clean face has a ring that lies on the slab, and holds its Ru by only one carbon, so it's well on the way to splitting."]}, "run_times": ["a search for a fragment's layers with the learned potential PET-MAD (170 atoms): 7,143 s on 16 vCPUs (AMD EPYC).", "anneals by molecular dynamics, and relaxations with a learned potential, and not DFT (120 atoms): 60 s on one shared H100.", "relaxations with a learned potential, and not DFT, 2 runs (120 to 153 atoms): 2 s each on one shared H100.", "rev-vdW-DF2 relaxation of a slab in our DFT code, 12 runs (120 to 153 atoms): 551 to 3,633 s each on 16 vCPUs (AMD EPYC, Intel Xeon).", "rev-vdW-DF2 single point on a slab in our DFT code, with a search for lower electronic states, 6 runs (120 to 153 atoms): 62 to 1,922 s each on 16 vCPUs (AMD EPYC, Intel Xeon).", "a search for a fragment's poses with the learned potential PET-MAD (133 atoms): 1,521 s on 16 vCPUs (AMD EPYC).", "a search for a fragment's poses among spectators with the learned potential PET-MAD (153 atoms): 2,724 s on 16 vCPUs (Intel Xeon).", "a search for spectators' places around a held fragment with the learned potential PET-MAD (153 atoms): 163 s on 16 vCPUs (Intel Xeon).", "r²SCAN+rVV10 single point on a slab in our DFT code, with a search for lower electronic states, 3 runs (120 to 153 atoms): 408 to 587 s each on 16 vCPUs (AMD EPYC, Intel Xeon).", "optB88-vdW single point on a slab in our DFT code, with a search for lower electronic states, 3 runs (120 to 153 atoms): 98 to 170 s each on 16 vCPUs (AMD EPYC, Intel Xeon).", "RPBE single point on a slab in our DFT code, with a search for lower electronic states, 3 runs (120 to 153 atoms): 72 to 90 s each on 16 vCPUs (AMD EPYC, Intel Xeon).", "rev-vdW-DF2 force constants of an adsorbate by finite differences in our DFT code, 6 runs (153 atoms): 1,468 to 2,686 s each on 16 vCPUs (AMD EPYC, Intel Xeon).", "rev-vdW-DF2 relaxation with a molecule's height held in our DFT code, with the learned potential PET-MAD choosing the steps (153 atoms): 974 s on 16 vCPUs (AMD EPYC)."]}